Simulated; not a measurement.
{"formula": "AgIn(SeO4)2", "space_group": "R-3", "property": "refractive index and optical absorption", "method": {"name": "r²SCAN by independent particles, moved to HSE06's gap, without excitons, local fields, phonons or spin–orbit coupling", "program": "dft", "known_error": "In our tests on 54 crystals with direct gaps over 1.2 eV, it missed the refractive index measured below the gap by 3% on average, while Abbe numbers were about a quarter too high, and absorption near the edge was often only half the measured."}, "notes": ["The onsets share the error of HSE06's gap. In our tests on 80 compounds of Cu or Ag, HSE06 missed the measured gap by 0.35 eV on average, and was usually too narrow.", "The remaining notes are on the crystal's structure and ground state.", "r²SCAN puts Cu's and Ag's filled d levels too high, so such a compound's gap is typically 0.8 to 1.5 eV too narrow, and can close."], "caution": "Some of these results are doubtful; see the notes after them.", "values": {"refractive_index_at_long_wavelengths": 1.83, "electronic_permittivity": 3.35, "refractive_index_at_589_nm": 1.86, "refractive_index_at_589_nm_by_polarisation": {"across c": 1.85, "along c": 1.87}, "birefringence_at_long_wavelengths": 0.012, "birefringence_at_589_nm": 0.012, "abbe_number": 42, "onset_of_direct_absorption_at_1_per_μm_eV": 4.65, "onset_above_band_gap_eV": 0.93, "onset_of_direct_absorption_at_10_per_μm_eV": 5.49, "direct_absorption_at_589_nm_per_μm": 0, "efficiency_of_an_ideal_solar_cell_0.5_μm_thick_by_direct_absorption_percent": 0.0}, "structure": {"cell": {"a": 5.011, "c": 22.029}, "sites": [["Ag", "3a", 0, 0, 0], ["In", "3b", 0, 0, 0.5], ["Se", "6c", 0, 0, 0.2508], ["O", "6c", 0, 0, 0.3241], ["O", "18f", -0.001, 0.3107, 0.225]], "relaxed_in": "r²SCAN", "starting_structure": "a calculated one from the Alexandria database"}, "ground_state": {"method": "r²SCAN", "program": "dft", "energy_above_hull_meV_per_atom": 27, "magnetic_order": "none"}, "notes_on_the_results": {"notes": ["Every transition is moved up by 1.39 eV, which makes the least direct gap 3.91 eV, as in HSE06. The band gap in HSE06 is 3.72 eV, and without phonons nothing is absorbed between the two.", "The transition across r²SCAN's least direct gap, at Γ, is forbidden or nearly so: its Kane energy 2|p|²/m is under 0.01 eV. The first transition at that point whose mean Kane energy is 1 eV or more lies 1.20 eV higher.", "Direct absorption that is under 1 per μm, but can still matter in a thick piece, begins at the least direct gap of 3.91 eV.", "Some polarisation reaches 1 per μm at 4.59 eV, and at 4.91 eV all of them do, a spread of 0.33 eV. By axis, it is first reached at 4.59 eV across c and 4.91 eV along c.", "Up to 11 eV, the mean ε₂, smoothed by 0.1 eV, has a peak of 3.3 at 10.2 eV.", "Spin–orbit coupling, which is left out, narrows the band gap by 0.09 eV, and may move the onsets by as much."]}, "run_times": {"this_property": ["HSE06 single point with band energies (12 atoms, 64 k-points, bands at 2 k-points): 16 s on 16 vCPUs (AMD EPYC).", "r²SCAN single point with independent-particle optics (12 atoms, 108 k-points, 92 bands, k·p interpolation between the k-points): 44 s on 4 vCPUs (AMD EPYC).", "r²SCAN single point with independent-particle optics (12 atoms, 108 k-points, 1 k-point for the optics, 20 empty bands): 13 s on 4 vCPUs (AMD EPYC).", "Together these used 8.1 vCPU-minutes."]}}